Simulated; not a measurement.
{"formula": "C13H10ClNO3S", "space_group": "P-1", "property": "electric field gradients and quadrupole couplings", "method": {"name": "r²SCAN+rVV10", "program": "dft", "known_error": "In our tests on 74 crystals, 83 quadrupole couplings of various elements lay typically 10% from the measured ones, and within 25% four times in five, though small ones can be far off."}, "notes": ["The gradients are for atoms at rest. Vzz is the tensor's principal value of largest size. A coupling is the size of eQVzz/h, for the isotope's tabulated quadrupole moment Q (Stone, IAEA, INDC(NDS)-0833, 2021). A site's number counts its element's sites in the structure's order.", "Our tests had no ²H, and no ¹⁴N in a molecule. Where water or a CH₃, NH₃ or NH₄ group turns, a measured coupling is an average, and can be far smaller.", "The remaining notes are on the crystal's structure and ground state.", "In a crystal of molecules, the gap in r²SCAN+rVV10 was typically 35 to 45% narrower than by G₀W₀ in our tests."], "caution": "Some of these results are doubtful; see the notes after them.", "structure": {"cell": {"a": 5.275, "b": 10.429, "c": 10.81, "alpha": 86.86, "beta": 83.05, "gamma": 80.89}, "sites": [["C", "2i", 0.0122, 0.3959, 0.2607], ["C", "2i", 0.0623, 0.7406, 0.5571], ["C", "2i", 0.1204, 0.6969, 0.6757], ["C", "2i", 0.1281, 0.3057, 0.4983], ["C", "2i", 0.2018, 0.4451, 0.3154], ["C", "2i", 0.235, 0.0444, 0.1558], ["C", "2i", 0.2585, 0.3982, 0.4341], ["C", "2i", 0.2556, 0.9263, 0.0993], ["C", "2i", 0.3517, 0.5454, 0.256], ["C", "2i", 0.3494, 0.1501, 0.807], ["C", "2i", 0.3731, 0.0319, 0.7502], ["C", "2i", 0.4189, 0.0647, 0.2318], ["C", "2i", 0.463, 0.8301, 0.1192], ["H", "2i", 0.0386, 0.5718, 0.8312], ["H", "2i", 0.0753, 0.1208, 0.1411], ["H", "2i", 0.1147, 0.9081, 0.04], ["H", "2i", 0.1508, 0.5688, 0.0958], ["H", "2i", 0.1744, 0.2706, 0.5901], ["H", "2i", 0.2683, 0.7337, 0.7183], ["H", "2i", 0.19, 0.227, 0.7943], ["H", "2i", 0.2303, 0.0157, 0.6909], ["H", "2i", 0.4049, 0.4348, 0.4776], ["H", "2i", 0.399, 0.1566, 0.2769], ["O", "2i", 0.2494, 0.3828, 0.9565], ["O", "2i", 0.3654, 0.7008, 0.9342], ["O", "2i", 0.4811, 0.4148, 0.6948], ["N", "2i", 0.2953, 0.5944, 0.1387], ["S", "2i", 0.4872, 0.6811, 0.0472], ["Cl", "2i", 0.23, 0.8543, 0.4756]], "relaxed_in": "r²SCAN+rVV10", "starting_structure": "a measured one from the Crystallography Open Database"}, "values": {"sites": {"C1": {"Vzz_1e21_V_per_m2": 3.33, "asymmetry": 0.07}, "C2": {"Vzz_1e21_V_per_m2": -3.78, "asymmetry": 0.41}, "C3": {"Vzz_1e21_V_per_m2": 2.44, "asymmetry": 0.26}, "C4": {"Vzz_1e21_V_per_m2": 2.54, "asymmetry": 0.28}, "C5": {"Vzz_1e21_V_per_m2": 1.81, "asymmetry": 0.88}, "C6": {"Vzz_1e21_V_per_m2": 2.96, "asymmetry": 0.08}, "C7": {"Vzz_1e21_V_per_m2": 3.6, "asymmetry": 0.16}, "C8": {"Vzz_1e21_V_per_m2": 3.02, "asymmetry": 0.2}, "C9": {"Vzz_1e21_V_per_m2": 3.29, "asymmetry": 0.9}, "C10": {"Vzz_1e21_V_per_m2": 3.18, "asymmetry": 0.22}, "C11": {"Vzz_1e21_V_per_m2": 3.03, "asymmetry": 0.07}, "C12": {"Vzz_1e21_V_per_m2": 3.54, "asymmetry": 0.02}, "C13": {"Vzz_1e21_V_per_m2": -2.25, "asymmetry": 0.24}, "H1": {"Vzz_1e21_V_per_m2": 2.84, "asymmetry": 0.09, "isotope": "2H", "quadrupole_coupling_size_MHz": 0.197, "highest_NQR_line_MHz": 0.152}, "H2": {"Vzz_1e21_V_per_m2": 2.83, "asymmetry": 0.06, "isotope": "2H", "quadrupole_coupling_size_MHz": 0.196, "highest_NQR_line_MHz": 0.15}, "H3": {"Vzz_1e21_V_per_m2": 2.89, "asymmetry": 0.07, "isotope": "2H", "quadrupole_coupling_size_MHz": 0.199, "highest_NQR_line_MHz": 0.153}, "H4": {"Vzz_1e21_V_per_m2": 3.42, "asymmetry": 0.21, "isotope": "2H", "quadrupole_coupling_size_MHz": 0.236, "highest_NQR_line_MHz": 0.189}, "H5": {"Vzz_1e21_V_per_m2": 2.93, "asymmetry": 0.06, "isotope": "2H", "quadrupole_coupling_size_MHz": 0.202, "highest_NQR_line_MHz": 0.155}, "H6": {"Vzz_1e21_V_per_m2": 2.89, "asymmetry": 0.06, "isotope": "2H", "quadrupole_coupling_size_MHz": 0.2, "highest_NQR_line_MHz": 0.153}, "H7": {"Vzz_1e21_V_per_m2": 2.87, "asymmetry": 0.05, "isotope": "2H", "quadrupole_coupling_size_MHz": 0.199, "highest_NQR_line_MHz": 0.152}, "H8": {"Vzz_1e21_V_per_m2": 2.83, "asymmetry": 0.06, "isotope": "2H", "quadrupole_coupling_size_MHz": 0.196, "highest_NQR_line_MHz": 0.149}, "H9": {"Vzz_1e21_V_per_m2": 2.91, "asymmetry": 0.03, "isotope": "2H", "quadrupole_coupling_size_MHz": 0.201, "highest_NQR_line_MHz": 0.152}, "H10": {"Vzz_1e21_V_per_m2": 2.87, "asymmetry": 0.05, "isotope": "2H", "quadrupole_coupling_size_MHz": 0.198, "highest_NQR_line_MHz": 0.151}, "O1": {"Vzz_1e21_V_per_m2": 11.9, "asymmetry": 0.16, "isotope": "17O", "quadrupole_coupling_size_MHz": 7.34, "highest_NQR_line_MHz": 2.19}, "O2": {"Vzz_1e21_V_per_m2": 12.0, "asymmetry": 0.11, "isotope": "17O", "quadrupole_coupling_size_MHz": 7.45, "highest_NQR_line_MHz": 2.23}, "O3": {"Vzz_1e21_V_per_m2": -15.7, "asymmetry": 0.06, "isotope": "17O", "quadrupole_coupling_size_MHz": 9.71, "highest_NQR_line_MHz": 2.91}, "N": {"Vzz_1e21_V_per_m2": -8.92, "asymmetry": 0.38, "isotope": "14N", "quadrupole_coupling_size_MHz": 4.41, "highest_NQR_line_MHz": 3.72}, "S": {"Vzz_1e21_V_per_m2": 6.1, "asymmetry": 0.24, "isotope": "33S", "quadrupole_coupling_size_MHz": 10.2, "highest_NQR_line_MHz": 5.17}, "Cl": {"Vzz_1e21_V_per_m2": 34.7, "asymmetry": 0.11, "Vzz_axis": "towards a neighbouring C", "isotope": "35Cl", "quadrupole_coupling_size_MHz": 68.6, "highest_NQR_line_MHz": 34.4}}}, "ground_state": {"method": "r²SCAN+rVV10", "program": "dft", "energy_above_hull_meV_per_atom": 277, "magnetic_order": "none"}, "notes_on_the_results": {"notes": ["By Löwdin's projections, Cl's p orbital along the axis of Vzz holds 1.27 electrons, and the two across it 1.93 each on average. These counts move charge from anions to cations, so they compare only between sites with like neighbours, and to about 0.03 electron. In our tests such counts followed large changes of a gradient, but not always those of about 10%.", "Where the asymmetry is near 1, Vzz's sign and axis say little.", "The remaining notes are on the crystal's structure and ground state.", "Its volume ends 7% smaller than in the measured structure from which it began. The calculation leaves out thermal and zero-point expansion."]}, "run_times": {"this_property": ["r²SCAN+rVV10 single point with electric field gradients (58 atoms, 72 k-points): 31 s on 16 vCPUs (Intel Xeon).", "r²SCAN+rVV10 single point (58 atoms, 72 k-points): 48 s on 16 vCPUs (Intel Xeon).", "Together these used 21 vCPU-minutes."]}}